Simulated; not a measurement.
{"formula": "Ca2MoN3", "space_group": "C2/c", "property": "electric field gradients and quadrupole couplings", "method": {"name": "r²SCAN", "program": "dft", "known_error": "In our tests on 74 crystals, 83 quadrupole couplings of various elements lay typically 10% from the measured ones, and within 25% four times in five, though small ones can be far off."}, "notes": ["The gradients are for atoms at rest. Vzz is the tensor's principal value of largest size. A coupling is the size of eQVzz/h, for the isotope's tabulated quadrupole moment Q (Stone, IAEA, INDC(NDS)-0833, 2021). A site's number counts its element's sites in the structure's order."], "caution": "Some of these results are doubtful; see the notes after them.", "structure": {"cell": {"a": 5.478, "b": 10.682, "c": 11.964, "beta": 96.09}, "sites": [["Ca", "8f", 0.226, 0.2042, 0.3578], ["Ca", "8f", 0.2341, 0.1139, 0.9243], ["Mo", "8f", 0.2183, 0.497, 0.8336], ["N", "4e", 0, 0.0051, 0.25], ["N", "4e", 0, 0.3741, 0.25], ["N", "8f", 0.1752, 0.3307, 0.8757], ["N", "8f", 0.2386, 0.0894, 0.5364]], "relaxed_in": "r²SCAN", "starting_structure": "a calculated one from the Materials Project"}, "values": {"sites": {"Ca1": {"Vzz_1e21_V_per_m2": -2.54, "asymmetry": 0.22, "isotope": "43Ca", "quadrupole_coupling_size_MHz": 2.51, "highest_NQR_line_MHz": 0.535}, "Ca2": {"Vzz_1e21_V_per_m2": 2.81, "asymmetry": 0.69, "isotope": "43Ca", "quadrupole_coupling_size_MHz": 2.78, "highest_NQR_line_MHz": 0.565}, "Mo": {"Vzz_1e21_V_per_m2": -11.1, "asymmetry": 0.17, "isotope": "95Mo", "quadrupole_coupling_size_MHz": 5.91, "highest_NQR_line_MHz": 1.76}, "N1": {"Vzz_1e21_V_per_m2": 1.83, "asymmetry": 0.03, "Vzz_axis": "at 70° to its shortest bond (to Mo)", "isotope": "14N", "quadrupole_coupling_size_MHz": 0.904, "highest_NQR_line_MHz": 0.685}, "N2": {"Vzz_1e21_V_per_m2": 1.93, "asymmetry": 0.9, "Vzz_axis": "at 84° to its shortest bond (to Mo)", "isotope": "14N", "quadrupole_coupling_size_MHz": 0.954, "highest_NQR_line_MHz": 0.931}, "N3": {"Vzz_1e21_V_per_m2": -2.99, "asymmetry": 0.78, "Vzz_axis": "at 25° to its shortest bond (to Mo)", "isotope": "14N", "quadrupole_coupling_size_MHz": 1.48, "highest_NQR_line_MHz": 1.4}, "N4": {"Vzz_1e21_V_per_m2": 2.08, "asymmetry": 0.73, "Vzz_axis": "along a", "isotope": "14N", "quadrupole_coupling_size_MHz": 1.03, "highest_NQR_line_MHz": 0.96}}}, "ground_state": {"method": "r²SCAN", "program": "dft", "energy_above_hull_meV_per_atom": 103, "magnetic_order": "none"}, "notes_on_the_results": {"notes": ["By Löwdin's projections, N2's p orbital along the axis of Vzz holds 1.37 electrons, and the two across it 1.42 each on average; N3's p orbital along the axis of Vzz holds 1.44 electrons, and the two across it 1.36 each on average; N4's p orbital along the axis of Vzz holds 1.35 electrons, and the two across it 1.39 each on average. These counts move charge from anions to cations, so they compare only between sites with like neighbours, and to about 0.03 electron. In our tests an imbalance of under 0.2 electron followed the gradient poorly.", "At Ca1, Ca2 and Mo, a coarser mesh of k-points may change the gradient by up to a quarter, or by 0.04 × 10²¹ V/m² where it is small.", "Where the asymmetry is near 1, Vzz's sign and axis say little.", "The remaining notes are on the crystal's structure and ground state.", "Another structure of this formula, one built by analogy with a form of Ca₂CrN₃, in space group P-1, lies 35 meV per atom below the crystal."]}, "run_times": {"this_property": ["r²SCAN single point with electric field gradients, 2 runs (24 atoms): 19 s (300 k-points) and 35 s (576 k-points) on 16 vCPUs (AMD EPYC).", "r²SCAN single point (24 atoms, 300 k-points): 34 s on 16 vCPUs (AMD EPYC).", "Together these used 23 vCPU-minutes."]}}